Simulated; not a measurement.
{"fragment": "chd", "formula": "C6H8", "covered_by": "(EtCp)*, 4 in the cell, or 2.3 a nm²", "abbreviations": {"EtCp": "ethylcyclopentadienyl, C7H9", "chd": "1,3-cyclohexadiene, C6H8"}, "face": "Mo(110)", "about": "Part of a network of reactions for the thermal atomic layer deposition of Mo on itself. The slab was cut from the crystal at rev-vdW-DF2's lattice (a = 3.149 Å), and is 6.7 Å thick, with its lowest 50% of atoms held. In rev-vdW-DF2's tests of this slab with Cl, CO and an adatom, a finer k-mesh than the energies' moved an energy of adsorption by up to 0.03 eV (1.5%), a wider cell (where the site was the same) by 0.02 eV (0.8%), and more held layers by 0.02 eV (0.9%), where the percentages are of those energies' mean size. ", "method": "Plane-wave PAW DFT in our DFT code. rev-vdW-DF2 made the structures and vibrations, from starts that learned potentials proposed, and r²SCAN+rVV10, optB88-vdW and RPBE are single points on those structures. optB88-vdW is close kin to rev-vdW-DF2, so their agreement shows little. RPBE has no dispersion, so it binds large fragments too weakly, to the slab and to each other. A star marks what is adsorbed. Energies are electronic, with no zero-point energy unless they say so. PET-MAD ran with D3 dispersion. The slab is Mo100, with its lowest 50 atoms held, in a cell of 1.75 nm² by 25 Å, with a dipole correction. Its k-mesh is 2×2 shifted for structures and 3×3 for energies, which are extrapolated from a Gaussian smearing of 0.2 eV. Each energy had a search for lower electronic states. rev-vdW-DF2's also tested for a magnet, and the other methods have spin only where it found one. In a bond or a structure the slab's atoms are marked (s) and the layer's (l), and z is from the slab's highest atom under the layer alone. Atoms count as bonded within 1.22 times the sum of their covalent radii plus 0.1 Å, and hollows of different stacking aren't told apart. Wavenumbers are with the slab held still, so by the reduced mass the stretch of a bond to one of its atoms is too low, by up to about half where that atom is much the lighter. The layer is held still too, so the stretch of a heavy atom's bond to one of its light atoms can be several times too low. The layer's copies are spectators, and whatever the equation names is added to them. Every structure has that same count, which stay whole on the slab but are arranged anew, and its energy is taken against the layer alone, as its own search arranged it, which needn't be the lowest way. What is added can squeeze the spectators into the rest of a small cell, which can cost more than on a wide face at this coverage. Only a metal atom that is added, bare or in a complex, may bond to spectators, and not if one of its ligands is their like. Any other bond to one counts as another species, and so as another step. Whether such a layer would form, or last at a process's temperature, isn't tested here.", "the_layer_alone_in_rev-vdW-DF2": {"copies_by_their_bonds": {"C to 1 Mo; C to 2 Mo (×4)": 3, "C to 1 Mo (×2); C to 2 Mo; C to 3 Mo (×2)": 1}}, "known_errors": ["Against 9 binding energies of H, O and small molecules on Ru, Rh and Ir, derived from measurements, the mean absolute error was 0.33 eV (29% of the mean size) in rev-vdW-DF2, 0.49 (43%) in r²SCAN+rVV10, 0.33 (29%) in optB88-vdW and 0.29 (25%) in RPBE. In rev-vdW-DF2, all of them were too strong. RPBE's error is mostly that of NH₃ and two alkanes, which it binds too weakly or not at all. In rev-vdW-DF2, 7 differences between them of over 0.2 eV (0.61 on average) were 25% off, and 100% had the right sign. So rev-vdW-DF2 missed our pass mark (0.2 eV and 25%, with differences under 50% off and 85% right in sign). Trends between faces are barely tested. No measured case had a halogen, a precursor or a large ligand, or was on Mo or a compound.", "That check is of clean faces. Among spectators only two values were checked, water's binding among O on Ru and CO's barrier to burning among O on Rh (with 0.44 of a layer, against the measured 0.5), and the mean absolute error was 0.18 eV (20% of the mean size) in rev-vdW-DF2, 0.33 (37%) in r²SCAN+rVV10, 0.18 (21%) in optB88-vdW and 0.27 (30%) in RPBE. These are too few for a pass.", "A lower arrangement may exist. A fragment that is no step's reactant has seldom had such a start.", "Of 161 random states and tops on covered faces, a search twice as long from another seed found one lower by over 0.1 eV for 29 (18%), by 1.12 eV at most, and only a higher one for 25. It found one for 1 of the 2 that had none.", "In 14 random cases with no spin in the narrower cells, VASP's r²SCAN+rVV10 gave the saddles' heights over their two ends within 0.008 eV of this program's on average (1.0% of their mean size), and 0.04 eV at worst."], "search": "The learned potential PET-MAD relaxed 73 starts, and then 32 changes to the lowest. Some were set aside, as it broke up (1 start); it bonded to a spectator (1 start); two spectators came within bonding distance (1 start). Another learned potential relaxed the lowest again. DFT relaxed 4 of the proposed structures.", "reaction": "chd(g) → chd*", "its_energy_eV": {"covered": {"rev-vdW-DF2": -1.14, "r²SCAN+rVV10": -1.48, "optB88-vdW": -0.94, "RPBE": 1.33, "range": "2.81 eV, 230% of their mean size (0.54 eV without RPBE)", "signs": "differ, but only by RPBE's"}, "clean": {"rev-vdW-DF2": -2.67, "r²SCAN+rVV10": -3.04, "optB88-vdW": -2.45, "RPBE": -1.0}}, "rise_from_the_clean_face_eV": {"rev-vdW-DF2": 1.54, "r²SCAN+rVV10": 1.56, "optB88-vdW": 1.51, "RPBE": 2.33, "range": "0.82 eV, 47% of their mean size (0.05 eV without RPBE)", "signs": "agree"}, "in_rev-vdW-DF2": {"bonded": "C to 1 Mo (×3); C to 3 Mo; H to 1 Mo (×2); C to 2 Mo", "bonded_on_the_clean_face": "C to 2 Mo (×2); C to 1 Mo (×2); H to 1 Mo (×2); C to 3 Mo", "bonds_to_the_slab_Å": {"C1–Mo(s)": [2.21], "C3–Mo(s)": [2.26], "C5–Mo(s)": [2.37, 2.52, 2.58], "H6–Mo(s)": [2.06], "C7–Mo(s)": [2.63], "H9–Mo(s)": [2.05], "C13–Mo(s)": [2.37, 2.55]}, "own_bonds_Å": {"C1–C3": 1.42, "C3–C5": 1.47, "C5–C7": 1.52, "C7–C10": 1.51, "C1–C13": 1.47, "C10–C13": 1.53}, "bader_charge_e": -0.95, "bader_charges_e": {"C1": -0.17, "C3": -0.22, "C5": -0.31, "C7": -0.0, "C10": 0.05, "C13": -0.28}, "work_function_eV": {"the_layer_alone": 3.34, "with_it": 3.39}, "wavenumbers_cm-1": "99 141 182 198 249 302 329 419 519 533 593 733 752 781 825 847 875 915 952 994 1026 1040 1086 1126 1175 1180 1211 1216 1281 1300 1325 1381 1430 1550 2557 2628 2874 2908 2924 2954 3016 3107", "to_the_nearest_spectators_Å": ["H14–H(l) 1.68", "H9–H(l) 1.88", "H11–H(l) 1.98"], "structure_Å": "C1 0.00 0.00 2.26; H2 -0.98 -0.17 2.71; C3 0.49 1.32 2.05; H4 -0.12 2.21 2.29; C5 1.91 1.46 1.73; H6 2.22 2.54 1.84; C7 2.90 0.56 2.45; H8 3.37 1.10 3.29; H9 3.80 0.31 1.82; C10 2.29 -0.76 2.88; H11 3.03 -1.56 2.73; H12 2.03 -0.74 3.95; C13 1.02 -1.04 2.07; H14 0.66 -2.06 2.24; Mo(s) 0.48 0.17 0.11; Mo(s) 2.24 2.77 -0.21; Mo(s) 3.21 0.27 -0.15; Mo(s) 1.44 -2.32 -0.09; H(l) -0.85 -2.58 2.76; H(l) 5.51 0.49 2.60; H(l) 2.28 -3.27 3.38"}, "notes": ["Some of the clean face's values are from a cell of another width."], "run_times": ["a search for a fragment's layers with the learned potential PET-MAD (244 atoms): 8,285 s on 16 vCPUs (AMD EPYC).", "anneals by molecular dynamics, and relaxations with a learned potential, and not DFT (164 atoms): 132 s on one shared H100.", "relaxations with a learned potential, and not DFT, 2 runs (164 to 178 atoms): 2 to 3 s each on one shared H100.", "rev-vdW-DF2 relaxation of a slab in our DFT code, 8 runs (164 to 178 atoms): 292 to 925 s each on 16 vCPUs (AMD EPYC, Intel Xeon).", "a run of our DFT code that needed more memory, 2 runs (164 to 178 atoms): 347 to 1,305 s each on 16 vCPUs (AMD EPYC, Intel Xeon).", "rev-vdW-DF2 single point on a slab in our DFT code, with a search for lower electronic states, 2 runs (164 to 178 atoms): 299 to 884 s each on 32 vCPUs (AMD EPYC, Intel Xeon).", "a search for a fragment's poses with the learned potential PET-MAD (114 atoms): 567 s on 16 vCPUs (AMD EPYC).", "a search for a fragment's poses among spectators with the learned potential PET-MAD (178 atoms): 1,185 s on 16 vCPUs (Intel Xeon).", "rev-vdW-DF2 single point on a slab in our DFT code, with a search for lower electronic states, 2 runs (164 atoms): 218 to 1,869 s each on 16 vCPUs (Intel Xeon).", "r²SCAN+rVV10 single point on a slab in our DFT code, with a search for lower electronic states, 2 runs (164 to 178 atoms): 339 to 633 s each on 16 vCPUs (AMD EPYC, Intel Xeon).", "optB88-vdW single point on a slab in our DFT code, with a search for lower electronic states, 2 runs (164 to 178 atoms): 138 to 299 s each on 16 vCPUs (AMD EPYC, Intel Xeon).", "RPBE single point on a slab in our DFT code, with a search for lower electronic states, 2 runs (164 to 178 atoms): 134 to 348 s each on 16 vCPUs (Intel Xeon).", "rev-vdW-DF2 force constants of an adsorbate by finite differences in our DFT code, 3 runs (178 atoms): 933 to 2,720 s each on 16 vCPUs (AMD EPYC, Intel Xeon)."]}